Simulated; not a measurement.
{"formula": "VTeSe4", "space_group": "C2/m", "property": "orbital make-up of the electronic states", "method": {"name": "r²SCAN+rVV10, with Löwdin's projections of the states", "program": "our DFT code", "known_error": "In our tests on 61 crystals, our DFT code and VASP agreed within 0.05 eV on a centre and 1 point on a share nine times in ten, but another choice of orbitals often changes a share by 10 to 60% of itself, and typically moves a centre by 0.1 eV, or by 0.3 for an early metal's d and 0.7 for a metal's p."}, "notes": ["Our DFT code projects the states on free atoms' orbitals, made orthogonal by Löwdin's method, and our own script averages over energy, so counts and shares are approximate.", "A shell's centre is the mean energy of the middle 80% of its filled states, over all its element's atoms, and its marks are the means around their 10% and 90% points. Its count includes its share of the bonds, so a formally empty shell has one too.", "Energies are from the Fermi level, and states are counted down to −17 eV. A shell may have gaps between its marks, so its centre is a mean and needn't be a level. Weight in a distant band can pull a mark far out, and the centre too.", "Densities of states are of both spins, and are converged to about 5%, except beside narrow peaks and in dips. Those at the Fermi level are averaged over about 0.1 eV, so beside a steep edge they take in its tail.", "The rest of the states lies in shells that aren't named, such as most elements' outer s, or in no orbital, as between the atoms. Most metals' empty p shells aren't projected on, so their neighbours' counts and shares take in part of that weight.", "These states are calculated without spin–orbit coupling, which would split Se 4p and Te 5p.", "The remaining notes are on the crystal's structure and ground state.", "Without a U, r²SCAN+rVV10 can turn an insulating sulfide or selenide with moments into a metal, as r²SCAN did GaV₄S₈ in our tests, though most such metals had no gap in HSE06 either.", "r²SCAN+rVV10 can give a metal moments that are too large, or that the real one lacks, and can choose the wrong order."], "caution": "The crystal's structure or ground state is in some doubt; see the notes after the results.", "structure": {"cell": {"a": 13.504, "b": 3.667, "c": 6.671, "beta": 117.94}, "sites": [["V", "2a", 0, 0, 0], ["Te", "2d", 0, 0.5, 0.5], ["Se", "4i", 0.1305, 0, 0.8197], ["Se", "4i", 0.3788, 0, 0.7317]], "relaxed_in": "r²SCAN+rVV10", "starting_structure": "a calculated one from the Alexandria database"}, "values": {"filled_shells": {"V 3d": {"electrons_per_atom": 3.7, "centre_eV": -1.91, "lower_mark_eV": -4.7, "upper_mark_eV": -0.5}, "Te 5s": {"electrons_per_atom": 1.9, "centre_eV": -12.04, "lower_mark_eV": -15.4, "upper_mark_eV": -4.4}, "Te 5p": {"electrons_per_atom": 3.2, "centre_eV": null, "lower_mark_eV": null, "upper_mark_eV": -2.5}, "Se 4p": {"electrons_per_atom": 4.4, "centre_eV": -2.81, "lower_mark_eV": -5.4, "upper_mark_eV": -0.9}}, "states_at_the_fermi_level_per_eV_per_atom": 0.18, "mean_states_per_eV_per_atom_in_ranges_from_the_fermi_level": {"−1.5 to 0 eV": 0.62, "−0.3 to 0 eV": 0.24, "0 to 0.3 eV": 0.18, "0 to 1.5 eV": 0.28}, "shares_at_the_fermi_level_percent": {"Se 4p": 49, "V 3d": 42, "Te 5s": 5, "Te 5p": 1, "the rest": 3}, "states_at_the_fermi_level_per_eV_per_atom_of_its_element": {"V 3d": 0.46, "Te 5s": 0.05, "Te 5p": 0.014, "Se 4p": 0.13}}, "ground_state": {"method": "r²SCAN+rVV10", "program": "our DFT code", "energy_above_hull_meV_per_atom": 24, "magnetic_order": "ferromagnetic", "kind_of_order_is_decided_in_this_method": false}, "notes_on_the_results": {"notes": ["Part of Te 5p lies far down, among the s bands, which pull its lower mark down to −11.9 eV, and can pull its centre too, which comes out at −5.47 eV, so neither is given as a value.", "Within 1.5 eV of the Fermi level the density of states, per eV and atom and averaged over about 0.1 eV, is highest (0.86) at the lower end of that range. Within 1.5 eV of the Fermi level it is lowest (0.050) at +1.00 eV.", "The remaining notes are on the crystal's structure and ground state.", "The magnetic order is undecided, since the lowest states are too close to rank with confidence."]}, "run_times": {"this_property": ["Our DFT code, r²SCAN+rVV10 single point with density of states (6 atoms, 600 k-points, 3,971-point k-mesh for the density of states, spin-polarised): 66 s on 16 vCPUs (AMD EPYC)."]}}